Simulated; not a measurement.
{"series": "A free film of tetragonal (P4₂/nmc) Hf0.5Zr0.5O2 with (101) faces, 6 layers of cations thick, at its crystal's own lattice, with 2 × (H2O taken up) on each face of the cell, doped with 1 × (a dopant's neutral group) in the cell", "what_changes": "the dopant", "about": "These values are gathered from the members' own records, and the series may have further members that aren't given here. A pair of members is compared in the methods that have both. The methods disagree on it if two put it in opposite orders, each by more than any stated margin, and it's otherwise too close to tell if one is within that margin. Signs are counted likewise. A percentage is null where the mean size is within the margin. Agreement between methods doesn't show that they're right.", "quantities": [{"quantity": "the segregation energy from the middle to the top layer, in eV for each atom of the first-named dopant", "methods_and_checks": ["Single points, in VASP unless another code is named, on r²SCAN+rVV10 structures that the learned potential PET-MAD searched, at 0 K with static nuclei. One-shot HSE06 is HSE06's energy and levels on r²SCAN+rVV10's orbitals, without self-consistency. Each member is in the lowest form that was found to keep its phase and its dopants' depth, and their sites in those needn't be alike. r²SCAN+rVV10's segregation energies, against 4 estimated from annealed surfaces (Y in ZrO2 and Al2O3, Ca in MgO and Mg in Al2O3): 143% off on average (our mark is 50%), and 3 are too large in size; 4 of 4 have the right sign. This missed our marks. Their trends across dopants, and the solution energies, are unchecked. A search with twice the effort, from another seed, found a lower form, by over 0.05 eV a cell, in 3 of 35 of the dopants' depths that keep their phase. The largest gain was 1.05 eV a cell, or 70% of their mean solution energy."], "members": [{"member": "2 N for O and 1 O vacancy", "note": "Its record lists doubts.", "r²SCAN+rVV10": -1.465, "r²SCAN": -1.451, "PBEsol": -1.19, "LDA": -1.184, "one-shot HSE06": -1.308}, {"member": "1 Sr for Hf and 1 O vacancy", "note": "Its record lists doubts.", "r²SCAN+rVV10": -1.584, "r²SCAN": -1.475, "PBEsol": -1.202, "LDA": -1.202, "one-shot HSE06": -1.317}, {"member": "1 La for Hf and 1 interstitial H", "r²SCAN+rVV10": -1.803, "r²SCAN": -1.551, "PBEsol": -1.613, "LDA": -2.045, "one-shot HSE06": -1.469}, {"member": "2 Gd for Hf and 1 O vacancy", "note": "Its record lists doubts. With the dopants in the second layer, the O vacancy has ended at or partly at the top face, so the values there include its own segregation.", "r²SCAN+rVV10": -0.45, "r²SCAN": -0.405, "PBEsol": -0.28, "LDA": -0.251, "one-shot HSE06": -0.322}, {"member": "2 La for Hf and 1 O vacancy", "note": "Its record lists doubts. With the dopants in the middle, a lower form only narrowly fails our mark for keeping the phase, so no value here counts from there."}, {"member": "2 Y for Hf and 1 O vacancy", "r²SCAN+rVV10": -0.454, "r²SCAN": -0.403, "PBEsol": -0.28, "LDA": -0.25, "one-shot HSE06": -0.315}, {"member": "1 Ge for Hf", "r²SCAN+rVV10": -0.345, "r²SCAN": -0.393, "PBEsol": -0.178, "LDA": 0.032, "one-shot HSE06": -0.305}, {"member": "1 Si for Hf", "r²SCAN+rVV10": -0.529, "r²SCAN": -0.532, "PBEsol": -0.388, "LDA": -0.342, "one-shot HSE06": -0.548}, {"member": "1 Ti for Hf", "note": "Its record lists doubts.", "r²SCAN+rVV10": -0.332, "r²SCAN": -0.371, "PBEsol": -0.19, "LDA": 0.006, "one-shot HSE06": -0.359}], "agreement": {"margin": 0.03, "all methods": {"on_each_member's_sign": {"agree": 6, "disagree": 1, "too_close_to_tell": 1}, "on_each_pair's_order": {"agree": 21, "disagree": 2, "too_close_to_tell": 5}}, "r²SCAN against r²SCAN+rVV10": {"on_each_member's_sign": {"agree": 8, "disagree": 0}, "on_each_pair's_order": {"agree": 23, "disagree": 0, "too_close_to_tell": 5}, "mean_difference": 0.0476, "mean_absolute_difference_as_percent_of_the_mean_size": 8.1, "mean_absolute_difference_in_changes_between_members_as_percent_of_their_mean_size": 15.5}, "PBEsol against r²SCAN+rVV10": {"on_each_member's_sign": {"agree": 8, "disagree": 0}, "on_each_pair's_order": {"agree": 25, "disagree": 0, "too_close_to_tell": 3}, "mean_difference": 0.205, "mean_absolute_difference_as_percent_of_the_mean_size": 23.6, "mean_absolute_difference_in_changes_between_members_as_percent_of_their_mean_size": 12.4}, "LDA against r²SCAN+rVV10": {"on_each_member's_sign": {"agree": 6, "disagree": 1, "too_close_to_tell": 1}, "on_each_pair's_order": {"agree": 25, "disagree": 0, "too_close_to_tell": 3}, "mean_difference": 0.216, "mean_absolute_difference_as_percent_of_the_mean_size": 31.7, "mean_absolute_difference_in_changes_between_members_as_percent_of_their_mean_size": 29.6}, "one-shot HSE06 against r²SCAN+rVV10": {"on_each_member's_sign": {"agree": 8, "disagree": 0}, "on_each_pair's_order": {"agree": 21, "disagree": 2, "too_close_to_tell": 5}, "mean_difference": 0.127, "mean_absolute_difference_as_percent_of_the_mean_size": 16.0, "mean_absolute_difference_in_changes_between_members_as_percent_of_their_mean_size": 22.0}}}, {"quantity": "the segregation energy from the middle to the second layer, in eV for each atom of the first-named dopant", "methods_and_checks": ["Single points, in VASP unless another code is named, on r²SCAN+rVV10 structures that the learned potential PET-MAD searched, at 0 K with static nuclei. One-shot HSE06 is HSE06's energy and levels on r²SCAN+rVV10's orbitals, without self-consistency. Each member is in the lowest form that was found to keep its phase and its dopants' depth, and their sites in those needn't be alike. r²SCAN+rVV10's segregation energies, against 4 estimated from annealed surfaces (Y in ZrO2 and Al2O3, Ca in MgO and Mg in Al2O3): 143% off on average (our mark is 50%), and 3 are too large in size; 4 of 4 have the right sign. This missed our marks. Their trends across dopants, and the solution energies, are unchecked. A search with twice the effort, from another seed, found a lower form, by over 0.05 eV a cell, in 3 of 35 of the dopants' depths that keep their phase. The largest gain was 1.05 eV a cell, or 70% of their mean solution energy."], "members": [{"member": "2 N for O and 1 O vacancy", "note": "Its record lists doubts.", "r²SCAN+rVV10": -0.132, "r²SCAN": -0.126, "PBEsol": -0.078, "LDA": -0.067, "one-shot HSE06": -0.089}, {"member": "1 Sr for Hf and 1 O vacancy", "note": "Its record lists doubts.", "r²SCAN+rVV10": -0.582, "r²SCAN": -0.505, "PBEsol": -0.445, "LDA": -0.544, "one-shot HSE06": -0.424}, {"member": "1 La for Hf and 1 interstitial H", "r²SCAN+rVV10": -0.602, "r²SCAN": -0.498, "PBEsol": -0.581, "LDA": -0.758, "one-shot HSE06": -0.432}, {"member": "2 Gd for Hf and 1 O vacancy", "note": "Its record lists doubts. With the dopants in the second layer, the O vacancy has ended at or partly at the top face, so the values there include its own segregation.", "r²SCAN+rVV10": -0.152, "r²SCAN": -0.147, "PBEsol": -0.089, "LDA": -0.026, "one-shot HSE06": -0.083}, {"member": "2 La for Hf and 1 O vacancy", "note": "Its record lists doubts. With the dopants in the middle, a lower form only narrowly fails our mark for keeping the phase, so no value here counts from there."}, {"member": "2 Y for Hf and 1 O vacancy", "r²SCAN+rVV10": -0.092, "r²SCAN": -0.089, "PBEsol": -0.067, "LDA": -0.048, "one-shot HSE06": -0.065}, {"member": "1 Ge for Hf", "r²SCAN+rVV10": -0.266, "r²SCAN": -0.281, "PBEsol": -0.214, "LDA": -0.172, "one-shot HSE06": -0.281}, {"member": "1 Si for Hf", "r²SCAN+rVV10": -0.403, "r²SCAN": -0.421, "PBEsol": -0.323, "LDA": -0.275, "one-shot HSE06": -0.416}, {"member": "1 Ti for Hf", "note": "Its record lists doubts.", "r²SCAN+rVV10": -0.169, "r²SCAN": -0.184, "PBEsol": -0.144, "LDA": -0.089, "one-shot HSE06": -0.181}], "agreement": {"margin": 0.03, "all methods": {"on_each_member's_sign": {"agree": 7, "disagree": 0, "too_close_to_tell": 1}, "on_each_pair's_order": {"agree": 20, "disagree": 0, "too_close_to_tell": 8}}, "r²SCAN against r²SCAN+rVV10": {"on_each_member's_sign": {"agree": 8, "disagree": 0}, "on_each_pair's_order": {"agree": 25, "disagree": 0, "too_close_to_tell": 3}, "mean_difference": 0.0184, "mean_absolute_difference_as_percent_of_the_mean_size": 10.1, "mean_absolute_difference_in_changes_between_members_as_percent_of_their_mean_size": 20.7}, "PBEsol against r²SCAN+rVV10": {"on_each_member's_sign": {"agree": 8, "disagree": 0}, "on_each_pair's_order": {"agree": 23, "disagree": 0, "too_close_to_tell": 5}, "mean_difference": 0.0571, "mean_absolute_difference_as_percent_of_the_mean_size": 19.1, "mean_absolute_difference_in_changes_between_members_as_percent_of_their_mean_size": 18.0}, "LDA against r²SCAN+rVV10": {"on_each_member's_sign": {"agree": 7, "disagree": 0, "too_close_to_tell": 1}, "on_each_pair's_order": {"agree": 22, "disagree": 0, "too_close_to_tell": 6}, "mean_difference": 0.0524, "mean_absolute_difference_as_percent_of_the_mean_size": 30.5, "mean_absolute_difference_in_changes_between_members_as_percent_of_their_mean_size": 38.9}, "one-shot HSE06 against r²SCAN+rVV10": {"on_each_member's_sign": {"agree": 8, "disagree": 0}, "on_each_pair's_order": {"agree": 21, "disagree": 0, "too_close_to_tell": 7}, "mean_difference": 0.0534, "mean_absolute_difference_as_percent_of_the_mean_size": 21.1, "mean_absolute_difference_in_changes_between_members_as_percent_of_their_mean_size": 36.1}}}, {"quantity": "the segregation energy from the second to the top layer, in eV for each atom of the first-named dopant", "methods_and_checks": ["Single points, in VASP unless another code is named, on r²SCAN+rVV10 structures that the learned potential PET-MAD searched, at 0 K with static nuclei. One-shot HSE06 is HSE06's energy and levels on r²SCAN+rVV10's orbitals, without self-consistency. Each member is in the lowest form that was found to keep its phase and its dopants' depth, and their sites in those needn't be alike. r²SCAN+rVV10's segregation energies, against 4 estimated from annealed surfaces (Y in ZrO2 and Al2O3, Ca in MgO and Mg in Al2O3): 143% off on average (our mark is 50%), and 3 are too large in size; 4 of 4 have the right sign. This missed our marks. Their trends across dopants, and the solution energies, are unchecked. A search with twice the effort, from another seed, found a lower form, by over 0.05 eV a cell, in 3 of 35 of the dopants' depths that keep their phase. The largest gain was 1.05 eV a cell, or 70% of their mean solution energy."], "members": [{"member": "2 N for O and 1 O vacancy", "note": "Its record lists doubts.", "r²SCAN+rVV10": -1.333, "r²SCAN": -1.325, "PBEsol": -1.111, "LDA": -1.116, "one-shot HSE06": -1.219}, {"member": "1 Sr for Hf and 1 O vacancy", "note": "Its record lists doubts.", "r²SCAN+rVV10": -1.002, "r²SCAN": -0.969, "PBEsol": -0.757, "LDA": -0.658, "one-shot HSE06": -0.893}, {"member": "1 La for Hf and 1 interstitial H", "r²SCAN+rVV10": -1.201, "r²SCAN": -1.053, "PBEsol": -1.032, "LDA": -1.287, "one-shot HSE06": -1.038}, {"member": "2 Gd for Hf and 1 O vacancy", "note": "Its record lists doubts. With the dopants in the second layer, the O vacancy has ended at or partly at the top face, so the values there include its own segregation.", "r²SCAN+rVV10": -0.299, "r²SCAN": -0.259, "PBEsol": -0.191, "LDA": -0.225, "one-shot HSE06": -0.239}, {"member": "2 La for Hf and 1 O vacancy", "note": "Its record lists doubts. With the dopants in the middle, a lower form only narrowly fails our mark for keeping the phase, so no value here counts from there.", "r²SCAN+rVV10": -0.478, "r²SCAN": -0.441, "PBEsol": -0.349, "LDA": -0.366, "one-shot HSE06": -0.427}, {"member": "2 Y for Hf and 1 O vacancy", "r²SCAN+rVV10": -0.362, "r²SCAN": -0.315, "PBEsol": -0.213, "LDA": -0.203, "one-shot HSE06": -0.251}, {"member": "1 Ge for Hf", "r²SCAN+rVV10": -0.079, "r²SCAN": -0.112, "PBEsol": 0.037, "LDA": 0.204, "one-shot HSE06": -0.024}, {"member": "1 Si for Hf", "r²SCAN+rVV10": -0.126, "r²SCAN": -0.111, "PBEsol": -0.065, "LDA": -0.067, "one-shot HSE06": -0.132}, {"member": "1 Ti for Hf", "note": "Its record lists doubts.", "r²SCAN+rVV10": -0.163, "r²SCAN": -0.187, "PBEsol": -0.046, "LDA": 0.095, "one-shot HSE06": -0.178}], "agreement": {"margin": 0.03, "all methods": {"on_each_member's_sign": {"agree": 7, "disagree": 2}, "on_each_pair's_order": {"agree": 32, "disagree": 2, "too_close_to_tell": 2}}, "r²SCAN against r²SCAN+rVV10": {"on_each_member's_sign": {"agree": 9, "disagree": 0}, "on_each_pair's_order": {"agree": 35, "disagree": 0, "too_close_to_tell": 1}, "mean_difference": 0.0301, "mean_absolute_difference_as_percent_of_the_mean_size": 7.6, "mean_absolute_difference_in_changes_between_members_as_percent_of_their_mean_size": 10.1}, "PBEsol against r²SCAN+rVV10": {"on_each_member's_sign": {"agree": 8, "disagree": 1}, "on_each_pair's_order": {"agree": 34, "disagree": 0, "too_close_to_tell": 2}, "mean_difference": 0.146, "mean_absolute_difference_as_percent_of_the_mean_size": 26.1, "mean_absolute_difference_in_changes_between_members_as_percent_of_their_mean_size": 12.0}, "LDA against r²SCAN+rVV10": {"on_each_member's_sign": {"agree": 7, "disagree": 2}, "on_each_pair's_order": {"agree": 33, "disagree": 2, "too_close_to_tell": 1}, "mean_difference": 0.158, "mean_absolute_difference_as_percent_of_the_mean_size": 31.6, "mean_absolute_difference_in_changes_between_members_as_percent_of_their_mean_size": 28.4}, "one-shot HSE06 against r²SCAN+rVV10": {"on_each_member's_sign": {"agree": 8, "disagree": 0, "too_close_to_tell": 1}, "on_each_pair's_order": {"agree": 35, "disagree": 0, "too_close_to_tell": 1}, "mean_difference": 0.0713, "mean_absolute_difference_as_percent_of_the_mean_size": 13.6, "mean_absolute_difference_in_changes_between_members_as_percent_of_their_mean_size": 12.3}}}, {"quantity": "the change in the top's vacuum level over the bottom's, with the dopants in the top layer, in eV", "methods_and_checks": ["Single points, in VASP unless another code is named, on r²SCAN+rVV10 structures that the learned potential PET-MAD searched, at 0 K with static nuclei. One-shot HSE06 is HSE06's energy and levels on r²SCAN+rVV10's orbitals, without self-consistency. Each member is in the lowest form that was found to keep its phase and its dopants' depth, and their sites in those needn't be alike. It hasn't been checked against measurements. A search with twice the effort, from another seed, found a lower form, by over 0.05 eV a cell, in 3 of 35 of the dopants' depths that keep their phase. The largest gain was 1.05 eV a cell, or 70% of their mean solution energy. With hydrogen on the faces, the levels depend on which of several nearly tied arrangements is lowest. In 33 of our first 94 watered films with several forms, those within 0.1 eV of each other differed by over 0.5 eV in the vacuum's step, and by up to 1.9 eV, or 30% of an ionisation energy. A doped film often has several nearly tied forms, and which is lowest can change the vacuum's step by 1 eV, or as much as its whole size."], "members": [{"member": "2 N for O and 1 O vacancy", "note": "Its record lists doubts.", "r²SCAN+rVV10": -0.65, "r²SCAN": -0.65, "PBEsol": -0.6, "LDA": -0.6}, {"member": "1 Sr for Hf and 1 O vacancy", "note": "Its record lists doubts.", "r²SCAN+rVV10": -1.69, "r²SCAN": -1.69, "PBEsol": -1.58, "LDA": -1.59}, {"member": "1 La for Hf and 1 interstitial H", "r²SCAN+rVV10": -0.91, "r²SCAN": -0.91, "PBEsol": -0.82, "LDA": -0.81}, {"member": "2 Gd for Hf and 1 O vacancy", "note": "Its record lists doubts. With the dopants in the second layer, the O vacancy has ended at or partly at the top face, so the values there include its own segregation.", "r²SCAN+rVV10": -1.66, "r²SCAN": -1.66, "PBEsol": -1.54, "LDA": -1.55}, {"member": "2 La for Hf and 1 O vacancy", "note": "Its record lists doubts. With the dopants in the middle, a lower form only narrowly fails our mark for keeping the phase, so no value here counts from there.", "r²SCAN+rVV10": -0.92, "r²SCAN": -0.93, "PBEsol": -0.87, "LDA": -0.86}, {"member": "2 Y for Hf and 1 O vacancy", "r²SCAN+rVV10": -1.63, "r²SCAN": -1.64, "PBEsol": -1.52, "LDA": -1.53}, {"member": "1 Ge for Hf", "r²SCAN+rVV10": -0.03, "r²SCAN": -0.02, "PBEsol": -0.01, "LDA": 0.0}, {"member": "1 Si for Hf", "r²SCAN+rVV10": -0.21, "r²SCAN": -0.21, "PBEsol": -0.2, "LDA": -0.21}, {"member": "1 Ti for Hf", "note": "Its record lists doubts.", "r²SCAN+rVV10": -0.15, "r²SCAN": -0.15, "PBEsol": -0.12, "LDA": -0.13}], "agreement": {"margin": 0.05, "all methods": {"on_each_member's_sign": {"agree": 8, "disagree": 0, "too_close_to_tell": 1}, "on_each_pair's_order": {"agree": 32, "disagree": 0, "too_close_to_tell": 4}}, "r²SCAN against r²SCAN+rVV10": {"on_each_member's_sign": {"agree": 8, "disagree": 0, "too_close_to_tell": 1}, "on_each_pair's_order": {"agree": 32, "disagree": 0, "too_close_to_tell": 4}, "mean_difference": -0.00111, "mean_absolute_difference_as_percent_of_the_mean_size": 0.4, "mean_absolute_difference_in_changes_between_members_as_percent_of_their_mean_size": 0.8}, "PBEsol against r²SCAN+rVV10": {"on_each_member's_sign": {"agree": 8, "disagree": 0, "too_close_to_tell": 1}, "on_each_pair's_order": {"agree": 33, "disagree": 0, "too_close_to_tell": 3}, "mean_difference": 0.0656, "mean_absolute_difference_as_percent_of_the_mean_size": 7.5, "mean_absolute_difference_in_changes_between_members_as_percent_of_their_mean_size": 6.4}, "LDA against r²SCAN+rVV10": {"on_each_member's_sign": {"agree": 8, "disagree": 0, "too_close_to_tell": 1}, "on_each_pair's_order": {"agree": 33, "disagree": 0, "too_close_to_tell": 3}, "mean_difference": 0.0633, "mean_absolute_difference_as_percent_of_the_mean_size": 7.3, "mean_absolute_difference_in_changes_between_members_as_percent_of_their_mean_size": 6.1}}}, {"quantity": "the solution energy in the middle, against the dopants' and the host's own compounds, in eV for each atom of the first-named dopant", "methods_and_checks": ["Single points, in VASP unless another code is named, on r²SCAN+rVV10 structures that the learned potential PET-MAD searched, at 0 K with static nuclei. One-shot HSE06 is HSE06's energy and levels on r²SCAN+rVV10's orbitals, without self-consistency. Each member is in the lowest form that was found to keep its phase and its dopants' depth, and their sites in those needn't be alike. r²SCAN+rVV10's segregation energies, against 4 estimated from annealed surfaces (Y in ZrO2 and Al2O3, Ca in MgO and Mg in Al2O3): 143% off on average (our mark is 50%), and 3 are too large in size; 4 of 4 have the right sign. This missed our marks. Their trends across dopants, and the solution energies, are unchecked. A search with twice the effort, from another seed, found a lower form, by over 0.05 eV a cell, in 3 of 35 of the dopants' depths that keep their phase. The largest gain was 1.05 eV a cell, or 70% of their mean solution energy."], "members": [{"member": "1 Sr for Hf and 1 O vacancy", "note": "Its record lists doubts.", "r²SCAN+rVV10": 0.066, "r²SCAN": -0.03, "PBEsol": -0.102, "LDA": -0.11, "one-shot HSE06": -0.141}, {"member": "2 Gd for Hf and 1 O vacancy", "note": "Its record lists doubts. With the dopants in the second layer, the O vacancy has ended at or partly at the top face, so the values there include its own segregation.", "r²SCAN+rVV10": -0.311, "r²SCAN": -0.305, "PBEsol": -0.354, "LDA": -0.442, "one-shot HSE06": -0.349}, {"member": "2 La for Hf and 1 O vacancy", "note": "Its record lists doubts. With the dopants in the middle, a lower form only narrowly fails our mark for keeping the phase, so no value here counts from there."}, {"member": "2 Y for Hf and 1 O vacancy", "r²SCAN+rVV10": -0.262, "r²SCAN": -0.265, "PBEsol": -0.297, "LDA": -0.369, "one-shot HSE06": -0.311}, {"member": "1 Ge for Hf", "r²SCAN+rVV10": 0.244, "r²SCAN": 0.235, "PBEsol": 0.115, "LDA": 0.14, "one-shot HSE06": 0.226}, {"member": "1 Si for Hf", "r²SCAN+rVV10": 0.85, "r²SCAN": 0.985, "PBEsol": 0.765, "LDA": 0.583, "one-shot HSE06": 1.133}, {"member": "1 Ti for Hf", "note": "Its record lists doubts.", "r²SCAN+rVV10": 0.175, "r²SCAN": 0.19, "PBEsol": 0.144, "LDA": 0.111, "one-shot HSE06": 0.237}], "agreement": {"margin": 0.03, "all methods": {"on_each_member's_sign": {"agree": 5, "disagree": 1}, "on_each_pair's_order": {"agree": 14, "disagree": 0, "too_close_to_tell": 1}}, "r²SCAN against r²SCAN+rVV10": {"on_each_member's_sign": {"agree": 5, "disagree": 0, "too_close_to_tell": 1}, "on_each_pair's_order": {"agree": 15, "disagree": 0}, "mean_difference": 0.008, "mean_absolute_difference_as_percent_of_the_mean_size": 13.8, "mean_absolute_difference_in_changes_between_members_as_percent_of_their_mean_size": 16.6}, "PBEsol against r²SCAN+rVV10": {"on_each_member's_sign": {"agree": 5, "disagree": 1}, "on_each_pair's_order": {"agree": 14, "disagree": 0, "too_close_to_tell": 1}, "mean_difference": -0.0818, "mean_absolute_difference_as_percent_of_the_mean_size": 25.7, "mean_absolute_difference_in_changes_between_members_as_percent_of_their_mean_size": 13.6}, "LDA against r²SCAN+rVV10": {"on_each_member's_sign": {"agree": 5, "disagree": 1}, "on_each_pair's_order": {"agree": 14, "disagree": 0, "too_close_to_tell": 1}, "mean_difference": -0.141, "mean_absolute_difference_as_percent_of_the_mean_size": 44.5, "mean_absolute_difference_in_changes_between_members_as_percent_of_their_mean_size": 16.9}, "one-shot HSE06 against r²SCAN+rVV10": {"on_each_member's_sign": {"agree": 5, "disagree": 1}, "on_each_pair's_order": {"agree": 14, "disagree": 0, "too_close_to_tell": 1}, "mean_difference": 0.0055, "mean_absolute_difference_as_percent_of_the_mean_size": 34.4, "mean_absolute_difference_in_changes_between_members_as_percent_of_their_mean_size": 37.7}}}, {"quantity": "the solution energy in the top layer, against the dopants' and the host's own compounds, in eV for each atom of the first-named dopant", "methods_and_checks": ["Single points, in VASP unless another code is named, on r²SCAN+rVV10 structures that the learned potential PET-MAD searched, at 0 K with static nuclei. One-shot HSE06 is HSE06's energy and levels on r²SCAN+rVV10's orbitals, without self-consistency. Each member is in the lowest form that was found to keep its phase and its dopants' depth, and their sites in those needn't be alike. r²SCAN+rVV10's segregation energies, against 4 estimated from annealed surfaces (Y in ZrO2 and Al2O3, Ca in MgO and Mg in Al2O3): 143% off on average (our mark is 50%), and 3 are too large in size; 4 of 4 have the right sign. This missed our marks. Their trends across dopants, and the solution energies, are unchecked. A search with twice the effort, from another seed, found a lower form, by over 0.05 eV a cell, in 3 of 35 of the dopants' depths that keep their phase. The largest gain was 1.05 eV a cell, or 70% of their mean solution energy."], "members": [{"member": "1 Sr for Hf and 1 O vacancy", "note": "Its record lists doubts.", "r²SCAN+rVV10": -1.519, "r²SCAN": -1.505, "PBEsol": -1.304, "LDA": -1.312, "one-shot HSE06": -1.459}, {"member": "2 Gd for Hf and 1 O vacancy", "note": "Its record lists doubts. With the dopants in the second layer, the O vacancy has ended at or partly at the top face, so the values there include its own segregation.", "r²SCAN+rVV10": -0.761, "r²SCAN": -0.71, "PBEsol": -0.634, "LDA": -0.693, "one-shot HSE06": -0.671}, {"member": "2 La for Hf and 1 O vacancy", "note": "Its record lists doubts. With the dopants in the middle, a lower form only narrowly fails our mark for keeping the phase, so no value here counts from there.", "r²SCAN+rVV10": -0.644, "r²SCAN": -0.625, "PBEsol": -0.629, "LDA": -0.709, "one-shot HSE06": -0.699}, {"member": "2 Y for Hf and 1 O vacancy", "r²SCAN+rVV10": -0.716, "r²SCAN": -0.668, "PBEsol": -0.577, "LDA": -0.619, "one-shot HSE06": -0.626}, {"member": "1 Ge for Hf", "r²SCAN+rVV10": -0.101, "r²SCAN": -0.158, "PBEsol": -0.062, "LDA": 0.172, "one-shot HSE06": -0.079}, {"member": "1 Si for Hf", "r²SCAN+rVV10": 0.321, "r²SCAN": 0.453, "PBEsol": 0.377, "LDA": 0.241, "one-shot HSE06": 0.585}, {"member": "1 Ti for Hf", "note": "Its record lists doubts.", "r²SCAN+rVV10": -0.156, "r²SCAN": -0.181, "PBEsol": -0.046, "LDA": 0.117, "one-shot HSE06": -0.121}], "agreement": {"margin": 0.03, "all methods": {"on_each_member's_sign": {"agree": 5, "disagree": 2}, "on_each_pair's_order": {"agree": 18, "disagree": 1, "too_close_to_tell": 2}}, "r²SCAN against r²SCAN+rVV10": {"on_each_member's_sign": {"agree": 7, "disagree": 0}, "on_each_pair's_order": {"agree": 20, "disagree": 0, "too_close_to_tell": 1}, "mean_difference": 0.026, "mean_absolute_difference_as_percent_of_the_mean_size": 8.2, "mean_absolute_difference_in_changes_between_members_as_percent_of_their_mean_size": 10.2}, "PBEsol against r²SCAN+rVV10": {"on_each_member's_sign": {"agree": 7, "disagree": 0}, "on_each_pair's_order": {"agree": 18, "disagree": 1, "too_close_to_tell": 2}, "mean_difference": 0.1, "mean_absolute_difference_as_percent_of_the_mean_size": 16.6, "mean_absolute_difference_in_changes_between_members_as_percent_of_their_mean_size": 11.8}, "LDA against r²SCAN+rVV10": {"on_each_member's_sign": {"agree": 5, "disagree": 2}, "on_each_pair's_order": {"agree": 19, "disagree": 1, "too_close_to_tell": 1}, "mean_difference": 0.11, "mean_absolute_difference_as_percent_of_the_mean_size": 25.2, "mean_absolute_difference_in_changes_between_members_as_percent_of_their_mean_size": 25.3}, "one-shot HSE06 against r²SCAN+rVV10": {"on_each_member's_sign": {"agree": 7, "disagree": 0}, "on_each_pair's_order": {"agree": 19, "disagree": 1, "too_close_to_tell": 1}, "mean_difference": 0.0723, "mean_absolute_difference_as_percent_of_the_mean_size": 14.6, "mean_absolute_difference_in_changes_between_members_as_percent_of_their_mean_size": 15.5}}}]}